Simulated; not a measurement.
{"material": "amorphous SiO₂/largely crystalline HfO₂ with an oxide layer of 50% Hg and 50% Sc", "family": "dipole layers between amorphous silica and largely crystalline hafnia", "design": {"dopant": "Sc", "codopant": "Hg", "share": 50}, "added_cations_1e14_per_cm2": {"Hg": 3.63, "Sc": 3.63}, "method": "Learned potentials made this structure. NEP89 quenched the two films, and PET-MAD relaxed them, and then, with every mass set to 25 u, melted the middle of the stack at 5000 K, held it at 3200 K for 4.5 ps, cooled it to 1400 K in 9 ps and then to 100 K, and relaxed it. r²SCAN at 500 eV (PAW, Γ point, dipole correction) then relaxed it for up to 12 steps, towards 0.12 eV/Å. Atoms tagged 0 stayed where the potentials put them, and those tagged 2 moved as one body. The undoped stacks' and crystalline oxides' values were calculated beforehand in the DFT code, with the same PAW files. A threshold shift is the vacuum step of a blank, which is the same stack with a layer of HfO₂, less this stack's.", "check_against_measurements": "This method missed its check: for six elements, differences between mean shifts were 0.32 V off, where 0.25 was allowed and predicting no change gives 0.44. That supports a large change's direction, and not its size. The other quantities are unchecked. No measured shift was compared for Hg. Measured with Sc alone, in other stacks: −0.05 V for a whole film of its oxide, with fixed charge taken out (Adachi et al., ECS Transactions 11(4), 157, 2007).", "limits": "There is no silicon channel, gate metal or fixed charge, and the layer was put at the interface by hand. The potentials have no explicit long-range electrostatics. PET-MAD's energies favour large dipoles more than r²SCAN's do, so it probably exaggerates differences between layers. The slab's free faces can set its gap. The melt's height is fixed by an assumed volume for each oxide, which the added thickness mostly repeats.", "note": "This is one small glass. Its step scatters from glass to glass by 0.6 to 1.2 V, depending on the layer, so only the mean of many is a prediction. A state's shares are as the DFT code divides it among the atoms, and another division would give other shares.", "zero_of_the_shifts": "The blank only adds HfO₂ to HfO₂, which should shift nothing, yet its vacuum step lies 0.26 ± 0.05 V from that of the stack with no layer, for an unknown cause. So the zero of these shifts is unsure by about that much, and those from the blank were mostly more negative than the measured ones.", "r2SCAN": {"vacuum_step_hafnia_less_silica_eV": -1.671, "slab_gap_eV": 3.3, "highest_filled_state_shares": {"O": 0.89, "Si": 0.04, "Hf": 0.0, "Hg": 0.07, "Sc": 0.0}, "lowest_empty_state_shares": {"O": 0.84, "Si": 0.0, "Hf": 0.08, "Hg": 0.0, "Sc": 0.08}, "threshold_shift_V": 0.302, "largest_force_left_eV_per_angstrom": 0.919, "dopants": {"Hg": {"effective_coordination_number": 1.52, "oxygen_bond_angstrom": 2.045, "share_of_its_oxygens_on_Si": 0.67, "share_of_its_oxygens_on_Hf": 0.33}, "Sc": {"effective_coordination_number": 5.25, "oxygen_bond_angstrom": 2.081, "share_of_its_oxygens_on_Si": 0.17, "share_of_its_oxygens_on_Hf": 0.83}}, "Si_O_Si_bridges": 42, "oxygens_on_one_Si": 12, "O_O_bonds": 1}, "structure_from_the_learned_potentials": {"cell_angstrom": [10.5, 10.5, 29.0], "elements": "O O Si O O O O Si Si O O Si O O O Si O O Si Si Si O O Si O O O Si O O Si Si O O O O O Si Si O O O Si Si O O Si O O Si O O O O O O O O O Si O Si Si O O O O Si Si O O Si Hf O O O Hf Hf O O O Hf O Hf O Hf Hf O O Hf Hf O O O O Hf O O O O Hf Hf O Hf Hf O O O O O O O O O Hf Hf Hf Hf O O O O O Hf O O Hf O O O O Hf O O O Hf Hf O O O Hf O O O O Hg Hg Sc Hg Sc O O Hg O O Sc O O O Sc O O", "tags": "100010111010110001101101111100110011101101010001000101011110010100001000112212121111212222222122211212122112112211121222122111111112122211221221111111111111111111", "positions_angstrom": [[10.174, 3.738, 10.793], [0.514, 7.755, 8.05], [7.578, 5.099, 6.088], [5.448, 2.96, 7.443], [0.707, 2.164, 12.509], [6.96, 9.418, 5.871], [0.788, 7.328, 18.178], [9.522, 5.209, 11.082], [2.696, 0.532, 9.614], [1.35, 4.02, 5.504], [1.63, 1.385, 14.762], [0.034, 3.964, 6.488], [1.5, 1.612, 10.081], [4.133, 0.351, 14.819], [3.249, 5.728, 5.734], [6.077, 6.374, 8.342], [7.47, 6.648, 5.515], [9.919, 6.189, 9.842], [1.034, 2.84, 11.102], [3.808, 7.034, 6.498], [3.036, 5.082, 10.307], [7.906, 5.0, 11.168], [5.039, 7.69, 5.67], [7.284, 8.624, 14.412], [3.242, 1.97, 16.714], [5.84, 5.678, 12.651], [7.546, 2.149, 9.896], [6.714, 6.105, 11.361], [6.71, 7.757, 7.775], [0.316, 5.029, 7.68], [7.886, 0.711, 9.305], [3.18, 1.616, 15.076], [4.504, 6.445, 7.872], [2.979, 3.756, 7.575], [3.884, 2.993, 14.578], [3.289, 10.256, 10.907], [9.86, 6.001, 12.464], [4.164, 3.02, 8.4], [9.861, 7.507, 13.148], [10.193, 3.235, 14.807], [4.05, 3.232, 5.252], [2.028, 5.91, 9.294], [5.555, 2.891, 5.836], [0.279, 1.938, 14.056], [9.461, 0.794, 8.682], [3.743, 1.508, 8.808], [9.966, 0.881, 7.153], [9.572, 8.63, 11.983], [0.534, 10.145, 6.84], [2.902, 4.169, 5.984], [2.411, 9.718, 8.58], [6.002, 6.167, 9.914], [6.595, 4.036, 5.324], [3.597, 6.272, 11.242], [0.008, 2.388, 6.876], [7.305, 9.597, 13.057], [7.876, 10.032, 10.445], [3.688, 6.633, 14.193], [5.49, 5.119, 15.291], [0.559, 6.25, 8.691], [9.084, 4.483, 5.923], [8.02, 9.031, 11.698], [1.488, 8.949, 7.494], [4.206, 4.085, 9.657], [8.576, 0.774, 6.343], [6.12, 1.372, 5.661], [6.996, 5.216, 7.624], [7.029, 0.372, 6.597], [5.245, 6.215, 14.119], [2.605, 8.134, 6.608], [6.599, 0.377, 8.222], [6.583, 7.89, 6.151], [1.958, 2.08, 18.357], [3.771, 10.204, 17.93], [6.609, 5.525, 23.74], [1.69, 0.277, 21.934], [4.666, 3.93, 19.655], [2.801, 9.024, 22.216], [0.842, 3.739, 18.002], [9.467, 3.775, 21.736], [3.088, 5.472, 20.115], [1.892, 5.623, 18.372], [6.067, 7.583, 14.36], [9.778, 3.7, 19.613], [4.167, 2.027, 23.705], [2.031, 8.991, 18.256], [0.215, 0.274, 23.322], [4.22, 0.278, 21.74], [9.416, 2.026, 23.696], [2.804, 2.027, 22.225], [8.051, 5.524, 22.213], [9.414, 5.53, 23.692], [6.61, 9.02, 23.741], [3.125, 1.997, 19.956], [1.358, 2.025, 23.748], [5.466, 0.271, 23.325], [4.218, 3.774, 21.741], [9.675, 0.736, 14.135], [5.619, 2.118, 19.748], [6.936, 3.772, 21.934], [4.618, 7.31, 19.598], [5.464, 7.272, 23.319], [6.214, 0.236, 18.206], [5.465, 3.773, 23.326], [8.053, 2.024, 22.218], [8.352, 5.414, 19.936], [3.281, 7.175, 18.108], [1.687, 3.775, 21.935], [5.688, 5.604, 19.898], [8.566, 7.447, 18.197], [9.465, 7.274, 21.729], [6.937, 0.273, 21.931], [2.092, 8.743, 16.233], [6.05, 1.989, 16.294], [7.296, 5.758, 18.149], [0.212, 3.775, 23.324], [2.053, 7.144, 15.198], [2.801, 5.526, 22.219], [1.357, 5.527, 23.742], [9.469, 0.278, 21.734], [8.728, 0.191, 17.996], [4.215, 7.272, 21.735], [6.61, 2.021, 23.745], [4.701, 0.203, 19.649], [0.379, 5.48, 19.784], [1.023, 0.35, 18.077], [9.907, 0.286, 19.648], [8.361, 2.009, 20.107], [6.093, 3.969, 17.976], [8.357, 5.425, 16.516], [5.732, 8.991, 19.987], [0.212, 7.274, 23.316], [8.449, 9.117, 20.152], [1.684, 7.275, 21.924], [4.167, 9.022, 23.691], [8.051, 9.023, 22.211], [4.732, 3.621, 16.353], [0.442, 2.043, 19.894], [6.935, 7.274, 21.923], [1.359, 9.021, 23.741], [9.876, 7.342, 19.64], [9.416, 9.025, 23.686], [4.165, 5.527, 23.696], [3.145, 9.026, 20.094], [8.819, 3.314, 17.901], [6.732, 2.192, 14.305], [9.3, 0.358, 16.068], [7.176, 2.084, 18.381], [7.291, 2.362, 11.885], [9.965, 4.387, 16.377], [0.805, 7.654, 13.787], [7.002, 9.529, 15.729], [3.397, 8.249, 11.028], [0.476, 9.094, 19.83], [1.327, 5.619, 16.249], [7.261, 8.983, 18.52], [2.175, 3.986, 11.162], [3.501, 4.142, 17.954], [7.284, 7.605, 11.475], [5.222, 10.492, 16.409], [6.034, 7.345, 18.026], [8.701, 7.778, 14.285]]}, "structure_after_r2SCAN": {"cell_angstrom": [10.5, 10.5, 29.0], "elements": "O O Si O O O O Si Si O O Si O O O Si O O Si Si Si O O Si O O O Si O O Si Si O O O O O Si Si O O O Si Si O O Si O O Si O O O O O O O O O Si O Si Si O O O O Si Si O O Si Hf O O O Hf Hf O O O Hf O Hf O Hf Hf O O Hf Hf O O O O Hf O O O O Hf Hf O Hf Hf O O O O O O O O O Hf Hf Hf Hf O O O O O Hf O O Hf O O O O Hf O O O Hf Hf O O O Hf O O O O Hg Hg Sc Hg Sc O O Hg O O Sc O O O Sc O O", "tags": "100010111010110001101101111100110011101101010001000101011110010100001000112212121111212222222122211212122112112211121222122111111112122211221221111111111111111111", "positions_angstrom": [[10.24, 3.722, 10.661], [0.514, 7.755, 8.05], [7.578, 5.099, 6.088], [5.448, 2.96, 7.443], [0.678, 2.099, 12.367], [6.96, 9.418, 5.871], [1.602, 7.259, 18.001], [9.636, 5.192, 11.028], [2.71, 0.513, 9.589], [1.35, 4.02, 5.504], [2.7, 1.426, 13.825], [0.034, 3.964, 6.488], [1.497, 1.594, 9.97], [4.921, 0.29, 14.738], [3.249, 5.728, 5.734], [6.077, 6.374, 8.342], [7.47, 6.648, 5.515], [9.912, 6.225, 9.822], [1.084, 2.816, 10.984], [3.808, 7.034, 6.498], [3.065, 5.075, 10.301], [8.034, 4.994, 11.169], [5.039, 7.69, 5.67], [7.828, 8.595, 14.408], [3.705, 2.168, 16.234], [6.061, 5.745, 12.646], [7.478, 2.074, 9.914], [6.886, 6.143, 11.323], [6.71, 7.757, 7.775], [0.316, 5.029, 7.68], [7.899, 0.67, 9.296], [4.04, 1.635, 14.671], [4.504, 6.445, 7.872], [2.979, 3.756, 7.575], [4.988, 2.912, 14.301], [3.256, 10.251, 10.91], [10.141, 5.89, 12.41], [4.164, 3.02, 8.4], [10.255, 7.412, 13.044], [11.183, 2.72, 14.933], [4.05, 3.232, 5.252], [2.014, 5.899, 9.328], [5.555, 2.891, 5.836], [1.089, 1.613, 13.817], [9.461, 0.794, 8.682], [3.743, 1.508, 8.808], [9.966, 0.881, 7.153], [9.912, 8.516, 11.88], [0.534, 10.145, 6.84], [2.902, 4.169, 5.984], [2.411, 9.718, 8.58], [6.088, 6.218, 9.929], [6.595, 4.036, 5.324], [3.63, 6.258, 11.242], [0.008, 2.388, 6.876], [7.848, 9.587, 13.092], [8.06, 9.987, 10.434], [4.136, 6.806, 14.157], [5.949, 5.252, 15.317], [0.559, 6.25, 8.691], [9.084, 4.483, 5.923], [8.356, 8.984, 11.652], [1.488, 8.949, 7.494], [4.241, 4.108, 9.636], [8.576, 0.774, 6.343], [6.12, 1.372, 5.661], [6.996, 5.216, 7.624], [7.029, 0.372, 6.597], [5.669, 6.321, 14.124], [2.605, 8.134, 6.608], [6.599, 0.377, 8.222], [6.583, 7.89, 6.151], [2.916, 1.914, 18.202], [4.379, 10.617, 17.872], [7.554, 5.514, 23.62], [2.635, 0.266, 21.814], [5.531, 3.857, 19.547], [3.746, 9.013, 22.096], [1.727, 3.643, 17.907], [10.411, 3.764, 21.616], [4.026, 5.498, 19.964], [2.8, 5.593, 18.279], [6.536, 7.651, 14.378], [10.74, 3.672, 19.544], [5.111, 2.016, 23.585], [2.814, 8.99, 18.156], [1.159, 0.262, 23.202], [5.165, 0.266, 21.62], [10.36, 2.015, 23.576], [3.748, 2.015, 22.105], [8.996, 5.513, 22.093], [10.358, 5.518, 23.572], [7.555, 9.009, 23.621], [4.04, 2.01, 19.863], [2.302, 2.014, 23.629], [6.41, 0.26, 23.206], [5.162, 3.763, 21.621], [10.779, 0.241, 14.101], [6.534, 2.078, 19.67], [7.881, 3.761, 21.814], [5.442, 7.304, 19.498], [6.409, 7.261, 23.199], [6.974, 0.172, 18.105], [6.409, 3.762, 23.206], [8.997, 2.013, 22.098], [9.279, 5.409, 19.889], [4.099, 7.206, 17.968], [2.632, 3.764, 21.815], [6.596, 5.568, 19.802], [9.351, 7.303, 18.048], [10.409, 7.262, 21.609], [7.882, 0.262, 21.811], [2.728, 8.858, 16.133], [6.804, 1.946, 16.273], [7.997, 5.701, 18.316], [1.157, 3.763, 23.204], [2.54, 7.24, 15.137], [3.746, 5.515, 22.099], [2.301, 5.516, 23.623], [10.413, 0.267, 21.614], [9.505, 0.218, 17.867], [5.16, 7.261, 21.615], [7.554, 2.01, 23.625], [5.538, 0.195, 19.57], [1.305, 5.448, 19.676], [1.744, 0.325, 17.939], [10.751, 0.268, 19.509], [9.305, 2.044, 19.862], [6.911, 3.94, 17.856], [9.406, 4.759, 16.92], [6.597, 8.956, 19.843], [1.157, 7.263, 23.196], [9.335, 9.079, 19.977], [2.628, 7.264, 21.804], [5.112, 9.011, 23.571], [8.996, 9.012, 22.091], [5.463, 3.564, 16.193], [1.374, 2.009, 19.758], [7.88, 7.263, 21.804], [2.303, 9.01, 23.621], [10.717, 7.295, 19.494], [10.361, 9.014, 23.566], [5.11, 5.516, 23.576], [4.044, 9.022, 19.927], [9.597, 3.451, 17.691], [7.672, 2.131, 14.306], [10.231, 0.124, 15.996], [7.947, 1.988, 18.24], [7.87, 2.342, 11.851], [11.244, 4.111, 16.21], [1.207, 7.492, 13.707], [7.716, 9.445, 15.786], [3.392, 8.241, 11.048], [1.342, 9.046, 19.67], [2.201, 5.52, 16.106], [8.087, 8.946, 18.36], [2.232, 3.942, 11.151], [4.312, 3.989, 17.884], [7.533, 7.606, 11.477], [5.979, 10.482, 16.315], [6.828, 7.291, 17.937], [9.165, 7.647, 14.257]]}, "run_times": ["melt and quench of 2 cells with the learned potential PET-MAD, 64 runs (162 atoms): 2,800 to 8,957 s each on 4 vCPUs (AMD EPYC, Intel Xeon).", "r²SCAN relaxation, 122 runs (162 atoms): 133 to 1,452 s each on 16 vCPUs (AMD EPYC, Intel Xeon).", "HSE06 single point, 2 runs (162 atoms): 422 to 810 s each on 16 vCPUs (AMD EPYC, Intel Xeon)."]}